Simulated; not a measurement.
{"formula": "Nb3WMo4", "space_group": "P4/mmm", "property": "relaxed structure and formation energy", "method": {"name": "r²SCAN", "program": "dft", "known_error": "On alloys and other crystals with few anions or none in our tests, it missed measured formation enthalpies by 0.05 eV per atom and volumes by 1.5% on average. Its competing phases and elements may have used any of our builds. Put on one zero, their energies agreed within 0.13 meV per atom in nine of ten, but about one magnetic run in fifty ended in another state."}, "notes": ["A learned potential took the relaxation's first steps, and DFT finished it. No distortion of lower symmetry was looked for, except any that an order of spins or orbitals brings, so the crystal may be unstable against one.", "The values with spin–orbit coupling rest on a further run, with no atom moved. All the others leave it out.", "The hull is built from a list of measured and predicted phases of these elements, in the same method. Most of those were relaxed by a learned potential and then loosely by DFT, which in a few left the potential's cell as it was.", "In our tests the cohesive energies of 22 transition metals missed by 0.4 eV per atom on average, and a compound carries its elements' errors in proportion.", "The states at the Fermi level are averaged over about 0.1 eV.", "A label such as Nb1 counts that element's sites, in the structure's order.", "The formation energy is relative to bcc Nb, bcc W and bcc Mo."], "values": {"formation_energy_eV_per_atom": -0.112, "energy_above_hull_meV_per_atom": 10, "cohesive_energy_eV_per_atom": 6.34, "band_gap_eV": 0.0, "states_at_fermi_level_per_eV_per_atom": 0.52, "unenhanced_sommerfeld_coefficient_mJ_per_K2_per_mol_of_atoms": 1.22, "density_g_per_cm3": 10.68, "volume_Å3_per_atom": 16.44, "magnetic_order": "none", "formation_energy_with_spin_orbit_eV_per_atom": -0.109, "band_gap_with_spin_orbit_eV": 0.0, "states_at_fermi_level_with_spin_orbit_per_eV_per_atom": 0.52, "dimensions_of_bonding": 3, "is_polar": false, "nearest_neighbours_Å": {"W–Mo": 2.75, "Nb–Mo": 2.77}, "neighbours": {"Nb1": "8 Mo at 2.79 Å and 6 Nb (4 at 3.20 and 2 at 3.23 Å)", "Nb2": "8 Mo (4 at 2.77 and 4 at 2.79 Å), 1 W at 3.19 Å and 5 Nb (4 at 3.20 and 1 at 3.23 Å)", "W": "8 Mo at 2.75 Å, 2 Nb at 3.19 Å and 4 W at 3.20 Å", "Mo1": "8 Nb (4 at 2.77 and 4 at 2.79 Å) and 6 Mo (4 at 3.20, 1 at 3.24 and 1 at 3.25 Å)", "Mo2": "4 W at 2.75 Å, 4 Nb at 2.79 Å and 6 Mo (1 at 3.11, 4 at 3.20 and 1 at 3.24 Å)"}, "lowest_mixture_of_other_formulas": [{"formula": "Nb4Mo5", "space_group": "P-3m1", "share_of_atoms": 0.5, "formation_energy_eV_per_atom": -0.133, "structure_is_by_analogy": true}, {"formula": "NbWMo2", "space_group": "Fm-3m", "share_of_atoms": 0.278, "formation_energy_eV_per_atom": -0.107, "structure_is_from": "OQMD"}, {"formula": "Nb3W2Mo3", "space_group": "Immm", "share_of_atoms": 0.222, "formation_energy_eV_per_atom": -0.117, "structure_is_by_analogy": true}], "energy_above_that_mixture_meV_per_atom": 10}, "structure": {"cell": {"a": 3.202, "c": 12.834}, "sites": [["Nb", "1a", 0, 0, 0], ["Nb", "2g", 0, 0, 0.2514], ["W", "1b", 0, 0, 0.5], ["Mo", "2h", 0.5, 0.5, 0.1265], ["Mo", "2h", 0.5, 0.5, 0.3789]], "relaxed_in": "r²SCAN", "before_relaxation": {"source": "a calculated one from the Alexandria database", "space_group": "P4/mmm", "cell": {"a": 3.215, "c": 12.894}, "sites": [["Nb", "1a", 0, 0, 0], ["Nb", "2g", 0, 0, 0.2515], ["W", "1b", 0, 0, 0.5], ["Mo", "2h", 0.5, 0.5, 0.1265], ["Mo", "2h", 0.5, 0.5, 0.3789]]}}, "notes_on_the_results": {"notes": ["Another structure of this formula, one built by analogy with a form of V₃WMo₄, in space group P4/mmm too but with its atoms arranged differently, lies 8 meV per atom below the crystal. That structure has a formation energy of −0.121 eV per atom and 16.5 Å³ per atom, and is listed with 8 atoms in its primitive cell. On its own mesh of k-points, that structure's gap is zero in r²SCAN.", "The relaxed crystal is itself among the listed phases, one from Alexandria.", "No lower state came from starting with parallel or opposed spins. The first, coarse run had moments, which died in the relaxation."]}, "run_times": {"relaxation_and_ground_state": ["The learned potential PET-MAD, first guess at the structure, which DFT may not use (8 atoms): 9 s on 4 vCPUs (Intel Xeon).", "r²SCAN single point, 11 runs: from 8 s (8 atoms, 256 k-points, light settings) to 41 s (16 atoms, 128 k-points, spin-polarised, light settings) on 4 vCPUs (Intel Xeon), summing to 3.9 min.", "r²SCAN relaxation, 3 runs (8 atoms): from 6 s (676 k-points, 4 steps) to 14 s (256 k-points, spin-polarised, 5 steps) on 16 vCPUs, summing to 34 s.", "r²SCAN single point with band energies (8 atoms, 324 k-points, bands at 175 k-points): 21 s on 4 vCPUs (Intel Xeon).", "r²SCAN single point with density of states (8 atoms, 243 k-points, 1,944-point k-mesh for the density of states): 18 s on 4 vCPUs (Intel Xeon).", "r²SCAN+SOC single point with density of states (8 atoms, 243 k-points, 1,944-point k-mesh for the density of states): 13 s on 16 vCPUs (AMD EPYC).", "Together these used 31 vCPU-minutes."]}}